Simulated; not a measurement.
{"material": "amorphous Ta₄₂Hf₃₇Si₂₁ oxide", "family": "amorphous high-κ oxides", "design": {"base": "Ta", "second": "Hf", "second_percent": 37, "third": "Si", "third_percent": 21, "fourth": null, "fourth_percent": 0, "nitrogen": 0}, "nominal_atomic_percent": {"Hf": 11.53, "O": 68.85, "Si": 6.54, "Ta": 13.08}, "method": "One cell of this glass, which learned potentials quenched from the melt and DFT then relaxed. One cell's values scatter about the glass's. Springs kept the hot anions from pairing. So fast a quench leaves more disorder than a real glass has, and the composition may really crystallise or unmix. VASP then calculated the cells in r²SCAN+rVV10 at one k-point, without spin. A cell counts as relaxed if no force is over 0.15 eV/Å. A learned potential proposes how the ions follow a strain or a field, and directions in which it slides are pinned. That can leave one cell's modulus a fifth too high. The moduli are Voigt's averages, an upper bound. Neighbours are counted within 1.32 times the cation's usual distance to its three nearest anions, and their means are over the cations. The mean bond length averages each kind of bond's median. The formation energy is from the elements' crystals and molecules, whose runs had their own cutoff and k-meshes, with no correction. The electrons' responses are plain r²SCAN's. The spectrum is of independent electrons on a finer mesh, with the empty bands raised by HSE06's shift. Tauc's line is fitted where α is 30,000 to 200,000 per cm, and no gap is given where it ends well below the cells' lowest transitions. The index is at 633 nm, from ε∞ in a finite field, with that spectrum's dispersion.", "check_against_measurements": {"summary": "Against measurements on dense films and bulk glasses of oxides and oxynitrides, this method's mean error, and its root-mean-square error in a change, were: density 1% low and 5% (45 cases); Young's modulus 18% low and 21% (29 cases); index 1% high and 3% (34 cases); dielectric constant κ 3% low and 37% (76 cases); Tauc gap 13% low and 23% (31 cases, and 1 with no value). Over amorphous materials of all sorts, they were 1% high and 2% for 50 bond lengths, and 1% high and 13% for 53 coordination numbers. No formation energy or thermal conductivity was compared.", "properties": {"density": {"bar": "met", "least_change_taken_as_resolved": "12%"}, "Young's modulus": {"bar": "missed, with an error in a change of 21% (23% among films), against a bar of 11% and 64% for predicting no change", "least_change_taken_as_resolved": "26%"}, "refractive index": {"bar": "missed, with an error in a change of 4.1% among films, against a bar of 3.5% and 19% for predicting no change", "least_change_taken_as_resolved": "7%"}, "dielectric constant κ": {"bar": "missed, with an error in a change of 37% (45% among films), against a bar of 15% and 90% for predicting no change", "least_change_taken_as_resolved": "57%"}, "Tauc gap": {"bar": "missed, with an error in a change of 23%, against a bar of 9% and 39% for predicting no change", "least_change_taken_as_resolved": "26%"}, "mean bond length": {"bar": "missed, with an error in a change of 2.7% among films, against a bar of 2% and 22% for predicting no change", "least_change_taken_as_resolved": "4%"}, "mean coordination number": {"bar": "missed, with an error in a change of 13% (15% among films), against a bar of 10% and 69% for predicting no change", "least_change_taken_as_resolved": "17%"}}}, "atoms_in_the_cell": {"Hf": 12, "O": 71, "Si": 6, "Ta": 14}, "density_g_per_cm3": 7.396, "youngs_modulus_gpa": 101.054, "mean_coordination": 5.625, "mean_bond_length_angstrom": 1.977, "formation_energy_ev_per_atom": -3.251, "bulk_modulus_gpa": 85.28, "shear_modulus_gpa": 38.792, "failures": [], "structure_from_the_learned_potential": {"cubic_cell_side_angstrom": 11.067, "positions_angstrom": {"Hf": [[5.461, 4.793, 5.228], [10.93, 0.159, 1.812], [4.451, 1.539, 4.355], [1.503, 6.665, 3.752], [8.311, 5.515, 9.769], [10.842, 2.787, 8.088], [7.578, 1.316, 1.81], [6.741, 10.023, 6.155], [9.266, 11.008, 8.175], [3.646, 5.255, 0.443], [3.909, 7.777, 6.016], [5.51, 9.817, 3.083]], "O": [[1.383, 2.275, 9.173], [7.003, 3.242, 1.619], [8.15, 8.524, 6.228], [5.178, 5.417, 2.018], [3.748, 10.713, 3.802], [9.172, 4.776, 2.365], [7.315, 9.71, 4.062], [2.451, 8.965, 6.922], [8.862, 8.416, 0.803], [3.752, 4.416, 6.432], [2.756, 3.582, 1.573], [6.277, 1.489, 11.04], [4.846, 9.622, 9.747], [2.004, 6.644, 5.882], [9.998, 9.948, 3.168], [10.971, 5.737, 4.688], [8.633, 2.093, 7.017], [6.451, 6.405, 8.957], [5.56, 2.242, 8.711], [4.874, 3.371, 3.986], [10.963, 4.169, 0.27], [6.738, 10.176, 0.866], [7.385, 3.686, 9.794], [7.174, 0.112, 7.807], [1.518, 10.355, 2.489], [2.942, 6.468, 2.122], [0.885, 3.212, 5.988], [2.228, 4.702, 4.077], [8.754, 6.952, 8.44], [5.106, 9.2, 5.214], [6.5, 3.639, 6.429], [5.799, 0.821, 2.839], [5.922, 0.974, 5.777], [1.234, 6.924, 10.929], [8.981, 0.013, 0.999], [1.025, 1.516, 0.802], [10.929, 1.285, 4.037], [8.449, 9.985, 9.732], [0.391, 3.642, 2.752], [1.254, 4.651, 8.006], [10.8, 8.377, 5.485], [4.393, 6.914, 10.738], [2.205, 4.522, 10.321], [0.209, 7.345, 2.407], [4.248, 6.406, 4.363], [1.465, 10.541, 5.075], [3.585, 1.215, 10.704], [5.708, 6.525, 6.309], [3.171, 1.422, 6.011], [10.966, 1.135, 6.697], [7.467, 5.959, 0.481], [9.537, 2.244, 1.627], [9.28, 3.494, 4.904], [8.164, 1.321, 3.738], [10.803, 9.71, 7.991], [9.97, 6.422, 10.624], [5.327, 7.947, 2.491], [9.924, 1.443, 9.183], [7.084, 5.263, 3.908], [2.37, 2.085, 3.736], [4.227, 10.133, 1.366], [2.582, 8.394, 4.099], [0.548, 7.003, 8.388], [4.856, 3.849, 10.752], [8.372, 5.78, 6.135], [8.879, 7.263, 3.818], [6.125, 8.654, 7.659], [8.874, 10.815, 5.836], [3.811, 7.175, 8.022], [0.106, 9.659, 0.454], [9.987, 4.481, 8.921]], "Si": [[6.025, 2.899, 10.152], [2.291, 9.971, 3.802], [1.966, 3.487, 3.005], [8.273, 9.809, 0.242], [10.276, 3.679, 1.641], [4.434, 6.683, 2.782]], "Ta": [[4.963, 10.945, 11.042], [1.403, 1.319, 5.448], [7.136, 4.984, 1.997], [1.985, 4.748, 6.284], [6.711, 1.982, 7.24], [9.169, 5.348, 4.494], [5.058, 7.728, 9.191], [0.512, 5.56, 9.757], [10.768, 7.875, 0.699], [2.164, 2.469, 10.834], [9.195, 8.966, 4.465], [0.7, 8.402, 7.138], [9.368, 1.566, 5.074], [7.4, 7.069, 7.193]]}}, "structure_relaxed_by_dft": {"cubic_cell_side_angstrom": 11.032, "positions_angstrom": {"Hf": [[5.418, 4.764, 5.223], [10.891, 0.188, 1.787], [4.445, 1.537, 4.331], [1.5, 6.678, 3.755], [8.281, 5.503, 9.745], [10.779, 2.773, 8.059], [7.55, 1.308, 1.78], [6.716, 9.997, 6.13], [9.272, 10.958, 8.13], [3.581, 5.27, 0.448], [3.937, 7.759, 6.025], [5.488, 9.77, 3.086]], "O": [[1.365, 2.245, 9.13], [6.984, 3.231, 1.6], [8.122, 8.497, 6.208], [5.138, 5.386, 2.003], [3.732, 10.695, 3.796], [9.144, 4.775, 2.368], [7.31, 9.677, 4.043], [2.52, 8.979, 6.916], [8.841, 8.377, 0.816], [3.68, 4.424, 6.387], [2.729, 3.599, 1.559], [6.24, 1.485, 11.006], [4.8, 9.589, 9.693], [2.001, 6.683, 5.885], [9.98, 9.929, 3.153], [10.984, 5.674, 4.774], [8.627, 2.09, 6.992], [6.44, 6.399, 8.937], [5.491, 2.214, 8.681], [4.854, 3.373, 3.946], [10.931, 4.159, 0.263], [6.723, 10.137, 0.828], [7.314, 3.677, 9.736], [7.169, 0.104, 7.783], [1.505, 10.344, 2.479], [2.922, 6.475, 2.129], [0.845, 3.188, 5.962], [2.234, 4.71, 4.063], [8.75, 6.939, 8.416], [5.105, 9.171, 5.157], [6.471, 3.625, 6.425], [5.784, 0.805, 2.817], [5.912, 0.978, 5.757], [1.264, 6.867, 10.92], [8.963, 0.008, 0.973], [1.037, 1.541, 0.812], [10.907, 1.286, 4.021], [8.455, 9.906, 9.673], [0.385, 3.656, 2.762], [1.175, 4.626, 7.967], [10.788, 8.348, 5.457], [4.378, 6.913, 10.73], [2.197, 4.502, 10.241], [0.202, 7.326, 2.421], [4.241, 6.396, 4.36], [1.452, 10.495, 5.076], [3.574, 1.199, 10.662], [5.695, 6.474, 6.309], [3.177, 1.432, 5.989], [10.931, 1.106, 6.701], [7.441, 5.943, 0.489], [9.515, 2.234, 1.629], [9.242, 3.477, 4.868], [8.134, 1.303, 3.713], [10.825, 9.68, 7.949], [9.943, 6.406, 10.596], [5.356, 7.901, 2.481], [9.874, 1.431, 9.176], [7.057, 5.244, 3.924], [2.369, 2.088, 3.727], [4.209, 10.07, 1.378], [2.6, 8.379, 4.078], [0.589, 7.002, 8.374], [4.774, 3.824, 10.717], [8.362, 5.745, 6.139], [8.872, 7.22, 3.809], [6.041, 8.616, 7.588], [8.864, 10.76, 5.822], [3.77, 7.089, 8.012], [0.124, 9.632, 0.431], [9.92, 4.459, 8.906]], "Si": [[5.957, 2.89, 10.12], [2.279, 9.95, 3.789], [1.962, 3.489, 2.998], [8.259, 9.761, 0.223], [10.245, 3.679, 1.642], [4.425, 6.663, 2.776]], "Ta": [[4.942, 10.889, 11.009], [1.4, 1.314, 5.442], [7.1, 4.974, 2.008], [1.906, 4.765, 6.233], [6.689, 1.97, 7.243], [9.16, 5.339, 4.487], [5.014, 7.697, 9.163], [0.508, 5.53, 9.716], [10.755, 7.852, 0.696], [2.176, 2.47, 10.775], [9.177, 8.945, 4.451], [0.768, 8.377, 7.098], [9.335, 1.557, 5.053], [7.382, 7.043, 7.175]]}}, "run_times": ["melt and quench on the learned potential PET-MAD-S 1.6 (with VASP's single points, to correct its pressure), 6 runs (96 to 103 atoms): 7,653 to 12,889 s each on 4 vCPUs (AMD EPYC).", "r²SCAN+rVV10 relaxation in VASP, 6 runs (96 to 103 atoms): 261 to 675 s each on 16 vCPUs (AMD EPYC, Intel Xeon).", "r²SCAN response to a field in VASP, 4 runs (96 to 103 atoms): 1,162 to 1,988 s each on 16 vCPUs (AMD EPYC, Intel Xeon).", "r²SCAN+rVV10 force constants in VASP, 4 runs (96 to 103 atoms): 448 to 1,617 s each on 16 vCPUs (AMD EPYC, Intel Xeon).", "r²SCAN+rVV10 elastic constants in VASP, 6 runs (96 to 103 atoms): 800 to 1,306 s each on 16 vCPUs (AMD EPYC, Intel Xeon).", "HSE06 levels in VASP, 4 runs (96 to 103 atoms): 211 to 285 s each on 16 vCPUs (AMD EPYC, Intel Xeon).", "r²SCAN optical spectrum in VASP, 4 runs (96 to 103 atoms): 433 to 867 s each on 16 vCPUs (AMD EPYC, Intel Xeon).", "r²SCAN response to a field in VASP (again, by damped steps, as the Born charges had missed their sum rule) (96 atoms): 1,661 s on 16 vCPUs (Intel Xeon)."]}